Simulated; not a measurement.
{"series": "Guests put into the same voids of amorphous Ti₄₇N₃₃O₂₀, in which only the guest changes", "guest": "Ru", "host": "amorphous Ti₄₇N₃₃O₂₀", "what": "One extra Ru atom, put in turn into each cell's roomiest void and the roomiest that lies 4.5 Å or more from that, and the lowest way that was found out of the place in which it comes to rest. That can be the site of a host atom, which it has pushed away. These are single hops, often uphill or with neighbours moving too, and not a path across the film.", "method": "Plane-wave PAW DFT in our DFT code, in neutral cells at the host's own lattice, with a Gaussian smearing of 0.1 eV and no vibrational terms. r²SCAN relaxed the atoms to about 0.025 eV/Å, and ran climbing-image elastic bands to 0.06, at the one k-point (¼, ¼, ¼) and without the program's default test that a top has only one unstable direction. Its energies are single points with a search for lower electronic states, on a shifted 2×2×2 mesh, with a smooth cutoff centred on 540 eV, and are extrapolated to no smearing. PBEsol and RPBE have the same structures, scaled to the host's volume in that functional, with no relaxation or search of their own, so a very low barrier can come out negative. They start from r²SCAN's state, or for a foreign guest from V to Ni afresh, with a moment on it.", "search": "The learned potential PET-MAD-S 1.6 let the guest fall, up to six times, to any lower state that it found within 2 Å or behind a barrier under 0.3 eV. It then pulled it in up to 16 directions until it rested in a well 2 Å or more away, and relaxed up to six of those paths. r²SCAN ran up to four of the lowest. From r²SCAN's start, another learned potential then made bands to up to 32 points around the guest, and r²SCAN ran up to three of the lowest. Where r²SCAN met a lower start, both searches proposed again from there, for up to six rounds in all. r²SCAN's lowest band from the last start that moves the guest 1.8 Å or more is given, with any that ends in a well preferred.", "definitions": "The solution energy is the cell's with the guest, less the host's and that of an atom of the guest's element. Where the host relaxed to a lower state once the guest was taken out, that state is the reference (host_settled_by_eV). The barrier is the path's top over its start, and the top over the element is the sum of those two. Any settling of the glass along the path counts in its top and end. An element's reference is its crystal, relaxed in each functional: hexagonal close-packed Ru. A rate is (kT/h) exp(−barrier/kT), with that prefactor assumed, for a guest that is already at the start. It ignores the hop back, and so is no rate of diffusion. Neighbours lie within 0.45 Å of the sum of the two covalent radii. Charges and volumes are Bader's, and are null where the program warned of unstable basins at or beside the guest, and for Be, whose charges proved erratic. Moments are Hirshfeld's, and in a host that is otherwise no magnet a small one on the cell alone may be an artefact. atoms_near lists those within 3.6 Å of the guest, by their x, y and z from it in Å. band is at the one k-point, and gives each image's distance of the guest from its start in Å, and its energy in eV. Of the other bands, an unfinished one was usually stopped as too high, so its top is no saddle, and one to no well ends under 0.05 eV below its top. band's_warnings are the program's own codes. estimated_change_at_a_relaxed_volume_eV comes from the pressures and the bulk modulus, and isn't included in any value.", "lab_check": "This missed its check. It rests on three loose measurements of Cu's activation energy, with a mark of 25% on average. The last probably includes the energy of solution, and our mean top over the element is 58% under it. We found no value that we could use for amorphous Ta–N, Ta–Si–N, Ti–Si–N, W–N or a carbide. In 32 scored cases in metallic glasses the same barrier was on average 53% off, and too low in all. So these single hops' barriers and rates shouldn't be taken for those of long-range diffusion. No solution energy was checked.", "known_errors": "Sites differ, so in nitrides and carbides a case's mean solution energy has a standard error of about 0.24 eV (34% of its typical size), and its mean barrier one of 0.23 eV (18%). In other hosts those are 0.16 eV (26%) and 0.18 eV (16%). A missed path leaves a barrier too high, and a missed site leaves a solution energy too high and usually its barrier too low. A settling of the glass that no run exposed counts as binding, and leaves a solution energy too low. The later rounds of the search lowered the first round's top by over 0.1 eV in 161 of 791 voids. In 5% of hops the motion across the top is chiefly the host's, so the barrier of the guest's own step may differ. In 15 cases, a search twice as hard from another seed moved 90 solution energies by a mean of 0.24 eV (31% of their mean size): 22 down and 14 up by over 0.1 eV, and at worst by 2.0. It moved 88 barriers by a mean of 0.29 eV (22% of their mean size): 22 down and 24 up by over 0.1 eV, and at worst by 2.5. It moved those 15 cases' mean barriers by a mean of 0.16 eV (12% of their mean size). Going from the one k-point to the mesh moved 1309 barriers of voids and vacancies by a mean of 0.05 eV (5% of their mean size), and a 3×3×3 mesh then moved 16 voids' barriers by a mean of 0.02 eV (1% of their mean size). VASP's r²SCAN, on the same structures, differed from 23 barriers by a mean of 0.005 eV (0.5% of their mean size). The test of a top's order left 13 voids' barriers unchanged, 12 of them in metallic glasses. Three more, in trial cells of nitrides, gave no comparison, as the repeat found a lower start. No larger cell was tried.", "the_host": {"cells": "3 periodic cells with no surface, chosen from four or five for a low energy and no strong Bragg peak, though so small a cell can be partly ordered or demixed. Learned potentials quenched them from the melt (NEP89, under 1 GPa, at about 400 K/ps; PET-MAD-S 1.6 at about 700 K/ps), with springs to keep hot anions from pairing. The learned PET-MAD-S 1.6 annealed each briefly and kept whichever of 400 or more local disturbances, swaps of unlike atoms among them, lowered it, and r²SCAN relaxed it to about zero stress. Such a glass can still settle further, and a deposited film can be more porous, less pure or crystalline.", "atoms_in_a_cell": {"N": 40, "O": 24, "Ti": 56}, "in_r²SCAN_without_spin": {"density_g_cm3": 4.66, "one_cell's_rough_bulk_modulus_GPa": 180, "states_at_the_Fermi_level_per_eV_and_atom": 0.39, "mean_Bader_charges_e": {"N": -1.72, "O": -1.32, "Ti": 1.79}}}, "voids_that_led_to_another's_place": 1, "over_the_voids": {"solution_energy_eV": {"count": 5, "mean": {"PBEsol": 1.48, "RPBE": 1.81}, "r²SCAN's_range": [0.63], "r²SCAN's_standard_error": 0.3, "methods'_agreement_beyond_0.05_eV": {"on_each_member's_sign": {"agree": 5, "disagree": 0}, "on_each_pair's_order": {"agree": 10, "disagree": 0}}}, "barrier_eV": {"count": 5, "mean": {"r²SCAN": 1.27, "PBEsol": 1.26, "RPBE": 1.25}, "r²SCAN's_standard_error": 0.15, "methods'_agreement_beyond_0.05_eV": {"on_each_member's_sign": {"agree": 5, "disagree": 0}, "on_each_pair's_order": {"agree": 7, "disagree": 1, "too_close_to_tell": 2}}}, "top_over_the_element_eV": {"count": 5, "mean": {"r²SCAN": 2.87, "PBEsol": 2.74, "RPBE": 3.06}, "r²SCAN's_range": [1.77, 3.62], "r²SCAN's_standard_error": 0.35, "methods'_agreement_beyond_0.05_eV": {"on_each_member's_sign": {"agree": 5, "disagree": 0}, "on_each_pair's_order": {"agree": 9, "disagree": 1}}}}, "voids": [{"cell": 1, "barrier_eV": {"PBEsol": 0.9, "RPBE": 1.1}, "end_over_start_eV": {"PBEsol": 0.49, "RPBE": 0.6}, "log10_of_the_hop's_rate_per_s": {"100 °C": {"r²SCAN": -2.2, "PBEsol": 0.8, "RPBE": -2.0, "spread": 3.0}, "400 °C": {"r²SCAN": 4.8, "PBEsol": 6.4, "RPBE": 4.9, "spread": 1.6}}, "in_r²SCAN": {"start's_distance_from_the_void_Å": 2.4, "at_the_start": {"neighbours": {"N": {"count": 2, "shortest_Å": 2.0, "mean_Å": 2.02}, "O": {"count": 1, "shortest_Å": 2.22, "mean_Å": 2.22}, "Ti": {"count": 6, "shortest_Å": 2.23, "mean_Å": 2.59}}, "charge_e": -0.15, "volume_Å³": 17.2, "moment_μB": 0.0, "cell's_moment_μB": 1.4}, "host_atoms_displaced_over_1_Å_at_the_start": {}, "rise_in_the_cell's_pressure_on_insertion_GPa": 1.26, "estimated_change_at_a_relaxed_volume_eV": {"solution_energy": -0.03, "barrier": 0.03}, "at_the_top": {"neighbours": {"N": {"count": 3, "shortest_Å": 2.01, "mean_Å": 2.08}, "Ti": {"count": 9, "shortest_Å": 2.45, "mean_Å": 2.87}}, "charge_e": -0.17, "volume_Å³": 17.9, "moment_μB": 0.0, "cell's_moment_μB": 1.1}, "moving_most_across_the_top": "N, 2.1 Å from the guest", "at_the_end": {"neighbours": {"N": {"count": 3, "shortest_Å": 2.02, "mean_Å": 2.13}, "O": {"count": 1, "shortest_Å": 2.2, "mean_Å": 2.2}, "Ti": {"count": 9, "shortest_Å": 2.5, "mean_Å": 2.87}}, "charge_e": 0.17, "volume_Å³": 16.3, "moment_μB": 0.0, "cell's_moment_μB": 1.2}, "jump_Å": 2.44, "neighbours_left_behind": 4, "other_atoms_that_moved_over_1_Å": [], "band": [[0.0, 0.0], [0.1, 0.15], [0.4, 0.59], [0.9, 0.93], [1.3, 1.1], [1.2, 0.95], [1.3, 0.97], [1.9, 0.75], [2.2, 0.59], [2.4, 0.49]], "other_bands'_tops_eV": ["1.10", "1.30 (unfinished)", "1.30 (unfinished)", "1.30 (unfinished)", "1.36 (unfinished)"], "moved_with_spin": false, "rise_in_the_cell's_pressure_from_start_to_top_GPa": -1.11}}, {"cell": 2, "solution_energy_eV": {"r²SCAN": 1.76, "PBEsol": 1.76, "RPBE": 1.98}, "end_over_start_eV": {"PBEsol": 1.06, "RPBE": 1.39}, "log10_of_the_hop's_rate_per_s": {"100 °C": {"r²SCAN": -12.2, "PBEsol": -13.4, "RPBE": -11.3, "spread": 2.1}, "400 °C": {"r²SCAN": -0.7, "PBEsol": -1.5, "RPBE": -0.3, "spread": 1.2}}, "in_r²SCAN": {"start's_distance_from_the_void_Å": 0.5, "at_the_start": {"neighbours": {"O": {"count": 2, "shortest_Å": 2.08, "mean_Å": 2.24}, "Ti": {"count": 9, "shortest_Å": 2.28, "mean_Å": 2.92}}, "charge_e": -0.79, "volume_Å³": 22.1, "moment_μB": 0.0, "cell's_moment_μB": 0.1}, "host_atoms_displaced_over_1_Å_at_the_start": {"O": 2}, "rise_in_the_cell's_pressure_on_insertion_GPa": 0.93, "estimated_change_at_a_relaxed_volume_eV": {"solution_energy": -0.02, "barrier": -0.03}, "at_the_top": {"neighbours": {"O": {"count": 4, "shortest_Å": 2.13, "mean_Å": 2.32}, "Ti": {"count": 8, "shortest_Å": 2.25, "mean_Å": 2.97}}, "charge_e": -0.1, "volume_Å³": 19.3, "moment_μB": 0.0, "cell's_moment_μB": 1.0}, "moving_most_across_the_top": "the guest", "at_the_end": {"neighbours": {"N": {"count": 1, "shortest_Å": 2.34, "mean_Å": 2.34}, "O": {"count": 3, "shortest_Å": 2.06, "mean_Å": 2.22}, "Ti": {"count": 9, "shortest_Å": 2.43, "mean_Å": 2.93}}, "charge_e": -0.13, "volume_Å³": 17.7, "moment_μB": 0.0, "cell's_moment_μB": 0.5}, "jump_Å": 3.13, "neighbours_left_behind": 7, "other_atoms_that_moved_over_1_Å": [], "band": [[0.0, 0.0], [0.3, 0.14], [0.7, 0.98], [1.2, 1.67], [1.8, 1.46], [2.0, 1.4], [2.0, 1.49], [2.2, 1.85], [2.7, 1.72], [3.0, 1.63], [3.1, 1.5]], "other_bands'_tops_eV": ["1.85", "1.85", "1.94", "2.23 (unfinished)", "2.36 (unfinished)", "2.43 (unfinished)"], "moved_with_spin": false, "rise_in_the_cell's_pressure_from_start_to_top_GPa": 0.56}}, {"cell": 2, "solution_energy_eV": {"r²SCAN": 2.07, "PBEsol": 2.01, "RPBE": 2.27}, "barrier_eV": {"r²SCAN": 1.18, "PBEsol": 1.2, "RPBE": 1.31}, "top_over_the_element_eV": {"r²SCAN": 3.25, "PBEsol": 3.21, "RPBE": 3.58}, "end_over_start_eV": {"r²SCAN": -1.27, "PBEsol": -1.18, "RPBE": -1.22}, "log10_of_the_hop's_rate_per_s": {"100 °C": {"r²SCAN": -3.0, "PBEsol": -3.3, "RPBE": -4.8, "spread": 1.8}, "400 °C": {"r²SCAN": 4.3, "PBEsol": 4.1, "RPBE": 3.4, "spread": 0.9}}, "in_r²SCAN": {"start's_distance_from_the_void_Å": 0.8, "at_the_start": {"neighbours": {"N": {"count": 2, "shortest_Å": 2.13, "mean_Å": 2.26}, "O": {"count": 2, "shortest_Å": 2.04, "mean_Å": 2.24}, "Ti": {"count": 9, "shortest_Å": 2.41, "mean_Å": 2.87}}, "charge_e": -0.34, "volume_Å³": 18.6, "moment_μB": 0.0, "cell's_moment_μB": 0.5, "atoms_near": "O -1.20 -1.61 -0.33; N 1.98 0.76 -0.20; N -1.89 0.69 1.29; Ti 1.68 -1.05 -1.37; O 1.26 -2.04 0.42; Ti -1.26 2.17 -0.01; Ti -2.68 -0.41 -0.12; Ti 0.57 -1.73 2.27; Ti -0.65 1.05 2.70; Ti 1.50 1.72 -1.90; Ti 2.43 0.64 1.67; Ti -0.94 -1.92 -2.20; O 0.34 3.05 -0.91; O 1.00 0.09 3.06; Ti -1.53 0.89 -2.79; N -2.78 1.48 -1.17; O -0.32 2.77 1.98"}, "host_atoms_displaced_over_1_Å_at_the_start": {"O": 1}, "rise_in_the_cell's_pressure_on_insertion_GPa": 1.11, "estimated_change_at_a_relaxed_volume_eV": {"solution_energy": -0.03, "barrier": 0.02}, "at_the_top": {"neighbours": {"N": {"count": 2, "shortest_Å": 2.16, "mean_Å": 2.31}, "O": {"count": 1, "shortest_Å": 2.1, "mean_Å": 2.1}, "Ti": {"count": 6, "shortest_Å": 2.21, "mean_Å": 2.7}}, "charge_e": -0.18, "volume_Å³": 17.8, "moment_μB": 0.0}, "moving_most_across_the_top": "the guest", "at_the_end": {"neighbours": {"N": {"count": 2, "shortest_Å": 2.01, "mean_Å": 2.05}, "Ti": {"count": 9, "shortest_Å": 2.46, "mean_Å": 2.71}}, "charge_e": -0.94, "volume_Å³": 19.3, "moment_μB": 0.0}, "jump_Å": 3.74, "neighbours_left_behind": 9, "other_atoms_that_moved_over_1_Å": ["O 1.7"], "band": [[0.0, 0.0], [0.4, 0.13], [0.6, 0.49], [0.9, 1.17], [1.8, 0.73], [2.4, 0.84], [3.4, -0.76], [3.6, -0.76], [3.5, -1.02], [3.7, -1.1], [3.7, -1.22]], "band's_warnings": ["neb_end_point"], "other_bands'_tops_eV": ["1.27", "1.47", "1.49", "1.53", "1.46 (unfinished)"], "moved_with_spin": false, "rise_in_the_cell's_pressure_from_start_to_top_GPa": -0.65}}, {"cell": 3, "solution_energy_eV": {"PBEsol": 2.21, "RPBE": 2.58}, "barrier_eV": {"PBEsol": 0.94, "RPBE": 0.84}, "top_over_the_element_eV": {"PBEsol": 3.15, "RPBE": 3.41}, "end_over_start_eV": {"PBEsol": 0.41, "RPBE": 0.46}, "log10_of_the_hop's_rate_per_s": {"100 °C": {"r²SCAN": -1.2, "PBEsol": 0.2, "RPBE": 1.6, "spread": 2.8}, "400 °C": {"r²SCAN": 5.3, "PBEsol": 6.1, "RPBE": 6.9, "spread": 1.6}}, "in_r²SCAN": {"start's_distance_from_the_void_Å": 0.7, "at_the_start": {"neighbours": {"O": {"count": 3, "shortest_Å": 2.0, "mean_Å": 2.09}, "Ti": {"count": 7, "shortest_Å": 2.49, "mean_Å": 2.77}}, "charge_e": -0.2, "volume_Å³": 19.3, "moment_μB": 0.0, "atoms_near": "O -1.46 0.82 1.09; O 1.23 -0.61 -1.51; O -0.47 -2.04 0.78; Ti -1.63 1.70 -0.79; Ti 0.78 -2.46 -0.78; Ti -1.61 -0.99 1.99; Ti 1.47 2.23 -0.78; Ti -0.31 2.31 1.64; Ti 2.83 -0.34 -0.33; O -1.39 0.50 -2.52; Ti 1.17 -1.93 1.91; O 2.63 1.35 0.68; N -0.34 3.18 -0.14; N 2.42 -2.28 0.43; O -0.84 -2.68 -1.96; O 1.06 1.65 2.93"}, "host_atoms_displaced_over_1_Å_at_the_start": {}, "rise_in_the_cell's_pressure_on_insertion_GPa": 0.86, "estimated_change_at_a_relaxed_volume_eV": {"solution_energy": -0.02, "barrier": -0.01}, "at_the_top": {"neighbours": {"N": {"count": 1, "shortest_Å": 2.38, "mean_Å": 2.38}, "O": {"count": 3, "shortest_Å": 2.06, "mean_Å": 2.27}, "Ti": {"count": 9, "shortest_Å": 2.19, "mean_Å": 2.95}}, "charge_e": 0.04, "volume_Å³": 17.0, "moment_μB": 0.0, "cell's_moment_μB": 0.3}, "moving_most_across_the_top": "the guest", "at_the_end": {"neighbours": {"N": {"count": 1, "shortest_Å": 2.12, "mean_Å": 2.12}, "O": {"count": 3, "shortest_Å": 2.06, "mean_Å": 2.1}, "Ti": {"count": 8, "shortest_Å": 2.32, "mean_Å": 2.83}}, "charge_e": 0.31, "volume_Å³": 14.7, "moment_μB": 0.0, "cell's_moment_μB": 0.5}, "jump_Å": 2.35, "neighbours_left_behind": 6, "other_atoms_that_moved_over_1_Å": [], "band": [[0.0, 0.0], [0.3, 0.39], [0.8, 0.12], [1.0, 0.12], [1.2, 0.05], [1.2, -0.03], [1.2, 0.08], [1.4, 0.29], [1.8, 1.0], [2.2, 0.65], [2.4, 0.48]], "band's_warnings": ["neb_end_point"], "other_bands'_tops_eV": ["1.00", "1.32 (unfinished)", "1.35 (unfinished)", "1.46 (unfinished)", "1.49 (unfinished)"], "moved_with_spin": false, "rise_in_the_cell's_pressure_from_start_to_top_GPa": 0.16}}, {"cell": 3, "solution_energy_eV": {"r²SCAN": 0.63, "PBEsol": 0.42, "RPBE": 0.82}, "barrier_eV": {"r²SCAN": 1.14, "PBEsol": 1.34, "RPBE": 1.23}, "top_over_the_element_eV": {"r²SCAN": 1.77, "PBEsol": 1.76, "RPBE": 2.05}, "end_over_start_eV": {"r²SCAN": 0.52, "PBEsol": 0.61, "RPBE": 0.51}, "log10_of_the_hop's_rate_per_s": {"100 °C": {"r²SCAN": -2.5, "PBEsol": -5.2, "RPBE": -3.7, "spread": 2.7}, "400 °C": {"r²SCAN": 4.6, "PBEsol": 3.1, "RPBE": 3.9, "spread": 1.5}}, "host_settled_by_eV": {"r²SCAN": 0.22}, "in_r²SCAN": {"start's_distance_from_the_void_Å": 1.8, "at_the_start": {"neighbours": {"N": {"count": 2, "shortest_Å": 2.05, "mean_Å": 2.12}, "O": {"count": 1, "shortest_Å": 2.21, "mean_Å": 2.21}, "Ti": {"count": 10, "shortest_Å": 2.28, "mean_Å": 2.95}}, "charge_e": -0.33, "volume_Å³": 17.6, "moment_μB": 0.0, "cell's_moment_μB": 0.3}, "host_atoms_displaced_over_1_Å_at_the_start": {"N": 1, "O": 7, "Ti": 3}, "rise_in_the_cell's_pressure_on_insertion_GPa": 0.66, "estimated_change_at_a_relaxed_volume_eV": {"solution_energy": -0.02, "barrier": -0.02}, "at_the_top": {"neighbours": {"N": {"count": 2, "shortest_Å": 2.02, "mean_Å": 2.14}, "O": {"count": 1, "shortest_Å": 2.19, "mean_Å": 2.19}, "Ti": {"count": 8, "shortest_Å": 2.46, "mean_Å": 2.81}}, "charge_e": -0.38, "volume_Å³": 19.3, "moment_μB": 0.1, "cell's_moment_μB": 1.0}, "moving_most_across_the_top": "Ti, 2.5 Å from the guest", "at_the_end": {"neighbours": {"N": {"count": 2, "shortest_Å": 2.07, "mean_Å": 2.15}, "Ti": {"count": 8, "shortest_Å": 2.38, "mean_Å": 2.77}}, "charge_e": -0.76, "volume_Å³": 20.9, "moment_μB": 0.0, "cell's_moment_μB": 0.3}, "jump_Å": 2.57, "neighbours_left_behind": 8, "other_atoms_that_moved_over_1_Å": ["Ti 2.3", "O 1.6", "Ti 1.5", "N 1.2"], "band": [[0.0, 0.0], [0.4, 0.3], [0.5, 0.62], [0.6, 0.47], [1.0, 1.14], [1.4, 0.89], [1.3, 0.37], [1.2, 0.05], [1.8, 0.24], [2.5, 0.43], [2.6, 0.45]], "band's_warnings": ["neb_end_point"], "other_bands'_tops_eV": ["1.80 (unfinished)", "1.85 (unfinished)", "2.55 (unfinished)", "3.30 (unfinished)"], "moved_with_spin": false, "rise_in_the_cell's_pressure_from_start_to_top_GPa": 0.34}}], "run_times": ["a search for paths on the learned potential PET-MAD-S 1.6 (121 atoms): 7,645 s on 16 vCPUs (AMD EPYC).", "r²SCAN relaxations and elastic bands in our DFT code, for a guest in a void, 14 runs (121 atoms): 72 to 139 s each on one H200.", "searches for saddles and their ends with a learned potential, and not DFT, 7 runs (121 atoms): 54 to 145 s each on one shared H100.", "searches for lower electronic states, and single points in r²SCAN, PBEsol and RPBE, in our DFT code, 11 runs (120 to 121 atoms): 40 to 244 s each on one H200.", "a search for paths on the learned potential PET-MAD-S 1.6 (121 atoms): 3,135 s on 4 vCPUs (AMD EPYC).", "r²SCAN relaxation of an element's crystal in our DFT code (2 atoms): 23 s on 8 vCPUs (AMD EPYC).", "PBEsol relaxation of an element's crystal in our DFT code (2 atoms): 19 s on 8 vCPUs (AMD EPYC).", "RPBE relaxation of an element's crystal in our DFT code (2 atoms): 15 s on 8 vCPUs (AMD EPYC)."]}